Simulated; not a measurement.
{"material": "P-6m2 LiPd(0001) on C2/m CoGe(100)", "family": "joints between two conductors", "design": {"substrate": "CoGe", "film": "LiPd", "fit": 1}, "method": "One abrupt interface between two stoichiometric slabs in vacuum, at 0 K, with the film strained to the substrate. Indices are on the axes of each space group's standard setting. Each crystal was relaxed beforehand in r²SCAN+rVV10 in VASP. The learned potential PET-MAD ranked its faces and endings, and with D3 chose the arrangement, and but for magnetic metals and some other magnets set the film's thinning and inner displacements and each slab's far face, which DFT holds as they are. r²SCAN+rVV10 in our DFT code (PAW, 480 eV, dipole correction) relaxed up to 6 Å on each side of the interface, and the same atoms of each slab alone, for up to three pairs of endings. The values are those of the pair with the highest work of separation less the cost of its two cuts, which is the potential's less what the bare slabs gain in DFT.", "check_against_measurements": {"summary": "The works were compared with published values for 30 pairs. The 6 pairs of solid elements, whose values rest on estimated surface energies, were 0.27 J/m² off (root mean square), but the 24 of a metal on a carbide, nitride or boride, mostly measured as liquid drops and then raised by 28% (the median by which the solid metals' calculated surface energies exceed their liquids' measured surface tensions), were 1.3 J/m² too high on average, and their differences hardly beat predicting none (1.15 against 1.26 J/m²). The work functions of 41 faces, nearly all of elements, were 0.31 eV off, and 0.11 eV too low on average. Works between other compounds, and the distance, are unchecked. About a fifth of the library was added after this comparison: most of its magnets, ordered alloys and semimetals, every crystal of over 24 atoms, and those with Pr, Nd or a noble gas.", "properties": {"work of separation": {"bar": "missed, with an error in a change of 1.18 J/m², against a bar of 0.45 and 1.44 for predicting no change", "least_change_taken_as_resolved": "1.45 J/m²"}, "contact potential": {"bar": "missed, with an error in a change of 0.41 eV, against a bar of 0.30 and 0.82 for predicting no change", "least_change_taken_as_resolved": "0.45 eV"}}}, "warnings": ["Nothing tests how far the two crystals would react in time, or whether this interface could be grown. Other faces, endings or oxygen contents can give very different values."], "substrate": {"formula": "CoGe", "space_group": "C2/m", "lattice_lengths_A": [11.555, 3.704, 4.861], "face": "(100)", "cells_in_the_ending": 1, "outer_planes_before_relaxing": "CoGe, CoGe at 1.4 Å, Ge at 2.8 Å", "on_the_relaxed_bare_face": "each element's outermost atom lies at a depth of 0.0 Å for Ge and 0.4 Å for Co", "bare_work_function_eV": 4.74}, "film": {"formula": "LiPd", "space_group": "P-6m2", "lattice_lengths_A": [2.76, 2.76, 4.127], "face": "(0001)", "cells_in_the_ending": 1, "outer_planes_before_relaxing": "Pd, Li at 2.1 Å", "on_the_relaxed_bare_face": "each element's outermost atom lies at a depth of 0.0 Å for Pd and 2.0 Å for Li", "note": "The lattice lengths are the unstrained crystal's, and the bare levels the strained film's.", "bare_work_function_eV": 5.27}, "fit": "8 cells of LiPd(0001) on 3 of CoGe(100), with [10-10] along [001], in 54.0 Å² and 120 atoms; the film is strained by +1.7% and +0.6% in the plane and −0.5% along its normal", "values": {"work_of_separation_J_per_m2": 2.76, "shortest_distance_across_A": 2.47, "contact_potential_eV": 0.53}, "standard_errors": {"work_of_separation_J_per_m2": 0.01, "contact_potential_eV": 0.04, "shortest_distance_across_A": 0.05}, "definitions": {"work_of_separation_J_per_m2": "The energy to part the interface into two relaxed slabs, with the film still strained.", "shortest_distance_across_A": "The shortest distance between an atom of the substrate and one of the film.", "contact_potential_eV": "The film's work function less the substrate's, on the bare faces that join.", "standard_errors": "Rough allowances for tied endings, a field in a slab, charge in r²SCAN's bands or a semimetal's gap on the k-mesh. They aren't statistical, and leave out the method's own error."}, "search": ["the learned potential PET-MAD, with D3's dispersion, relaxed 64 placings of 4 pairs of endings, and has a work of separation of 3.18 J/m² for this one", "CoGe ends, before relaxing and in one cell of its face, in CoGe, CoGe at 1.4 Å, Ge at 2.8 Å", "LiPd ends, before relaxing and in one cell of its face, in Pd, Li at 2.1 Å"], "other_endings": ["in the same DFT with CoGe ending in Ge, Co₂ at 0.8 Å, Ge at 1.6 Å, CoGe at 3.0 Å, which ranks 0.04 J/m² behind: contact potential +0.60 eV and work of separation 2.74 J/m², with a bare work function of 4.67 eV for CoGe and Pd–Ge nearest across (its joined cell's furthest atom, of Pd, moved 0.66 Å)", "in the same DFT with LiPd ending in Li, Pd at 2.1 Å, which ranks 0.46 J/m² behind: contact potential −1.07 eV and work of separation 2.31 J/m², with a bare work function of 3.68 eV for LiPd and Li–Ge nearest across (its joined cell's furthest atom, of Li, moved 0.33 Å)", "another pair of endings ties with the first, in this ranking or in the potential's alone, so its values could have come first"], "bonding": "shortest distance across 2.47 Å (Pd–Ge, the film's atom first); contacts within 1.17 times their covalent radii and 0.7 Å of both atoms' shortest: Pd–Ge 22.2 per nm² at 2.47–2.91 Å, Pd–Co 24.1 per nm² at 2.59–3.04 Å", "structure": {"cell_A": [[0.0, 4.861, 0.0], [-11.112, 0.0, 0.0], [0.0, 0.0, 40.96]], "symbols": "Ge Co Co Ge Ge Co Co Ge Ge Co Co Ge Ge Co Co Ge Ge Co Co Ge Ge Co Co Ge Ge Co Co Ge Ge Co Co Ge Ge Co Co Ge Ge Co Co Ge Ge Co Co Ge Ge Co Co Ge Ge Co Co Ge Ge Co Co Ge Ge Co Co Ge Ge Co Co Ge Ge Co Co Ge Ge Co Co Ge Li Pd Li Pd Li Pd Li Pd Li Pd Li Pd Li Pd Li Pd Li Pd Li Pd Li Pd Li Pd Li Pd Li Pd Li Pd Li Pd Li Pd Li Pd Li Pd Li Pd Li Pd Li Pd Li Pd Li Pd", "substrate_atoms": 72, "positions_from_the_learned_potential_A": [[-7.41, 3.12, 6.82], [-5.56, 1.95, 7.53], [-5.56, 4.34, 7.47], [-7.41, 0.68, 8.18], [-5.56, 3.18, 9.56], [-5.56, 0.74, 9.71], [-7.41, 4.12, 10.88], [-7.41, 1.69, 11.02], [-5.56, 4.17, 12.32], [-7.41, 2.94, 13.12], [-7.41, 0.51, 13.12], [-5.56, 1.71, 13.91], [-7.41, 4.17, 15.21], [-7.41, 1.73, 15.35], [-5.56, 0.25, 16.57], [-5.56, 2.67, 16.72], [-7.41, 0.28, 18.02], [-5.56, 3.9, 18.8], [-5.56, 1.48, 18.8], [-7.41, 2.67, 19.59], [-5.57, 0.29, 20.85], [-5.56, 2.7, 21.05], [-7.37, 1.21, 22.1], [-7.34, 3.66, 22.32], [-3.71, 3.12, 6.82], [-1.86, 1.95, 7.53], [-1.86, 4.34, 7.47], [-3.71, 0.68, 8.18], [-1.85, 3.18, 9.56], [-1.85, 0.74, 9.71], [-3.7, 4.12, 10.88], [-3.71, 1.69, 11.02], [-1.85, 4.17, 12.32], [-3.7, 2.94, 13.12], [-3.7, 0.51, 13.12], [-1.85, 1.71, 13.91], [-3.7, 4.17, 15.21], [-3.7, 1.73, 15.35], [-1.85, 0.25, 16.57], [-1.85, 2.67, 16.72], [-3.7, 0.28, 18.02], [-1.85, 3.9, 18.8], [-1.84, 1.48, 18.8], [-3.7, 2.66, 19.56], [-1.82, 0.29, 20.86], [-1.84, 2.7, 21.05], [-3.7, 1.24, 21.96], [-3.7, 3.72, 22.25], [-0.0, 3.12, 6.82], [-9.26, 1.95, 7.53], [-9.26, 4.34, 7.47], [-0.0, 0.68, 8.18], [-9.26, 3.18, 9.56], [-9.26, 0.74, 9.71], [-0.0, 4.12, 10.88], [-0.0, 1.69, 11.02], [-9.26, 4.17, 12.32], [0.0, 2.94, 13.12], [0.0, 0.51, 13.12], [-9.26, 1.71, 13.91], [0.0, 4.17, 15.21], [0.0, 1.73, 15.35], [-9.26, 0.25, 16.57], [-9.26, 2.67, 16.72], [-11.11, 0.28, 18.02], [-9.26, 3.92, 18.83], [-9.26, 1.49, 18.82], [-11.1, 2.67, 19.59], [-9.26, 0.33, 20.91], [-9.26, 2.74, 21.12], [-0.03, 1.21, 22.1], [-0.06, 3.65, 22.32], [-2.32, 0.8, 34.14], [-2.32, 2.41, 32.25], [-2.32, 0.8, 30.21], [-2.33, 2.42, 28.21], [-2.28, 0.86, 26.26], [-2.2, 2.47, 23.79], [-5.1, 0.8, 34.14], [-5.1, 2.41, 32.25], [-5.1, 0.8, 30.21], [-5.08, 2.42, 28.21], [-5.15, 0.86, 26.25], [-5.2, 2.47, 23.79], [-3.71, 3.23, 34.14], [-3.71, 4.84, 32.25], [-3.71, 3.23, 30.21], [-3.71, 4.83, 28.16], [-3.71, 3.17, 26.02], [-3.7, 0.18, 24.31], [-7.88, 0.8, 34.14], [-7.88, 2.41, 32.25], [-7.87, 0.8, 30.21], [-7.86, 2.41, 28.19], [-7.93, 0.74, 26.2], [-7.93, 2.41, 24.33], [-6.49, 3.23, 34.14], [-6.49, 4.84, 32.25], [-6.49, 3.23, 30.21], [-6.49, 4.84, 28.21], [-6.42, 3.21, 26.18], [-6.45, 0.06, 24.26], [-10.66, 0.8, 34.14], [-10.66, 2.41, 32.25], [-10.65, 0.8, 30.21], [-10.66, 2.41, 28.19], [-10.61, 0.74, 26.2], [-10.59, 2.4, 24.34], [-9.27, 3.23, 34.14], [-9.27, 4.84, 32.25], [-9.26, 3.23, 30.21], [-9.26, 4.84, 28.24], [-9.26, 3.31, 26.25], [-9.26, 0.0, 23.7], [-0.93, 3.23, 34.14], [-0.93, 4.84, 32.25], [-0.93, 3.23, 30.21], [-0.92, 4.84, 28.21], [-0.99, 3.2, 26.18], [-0.95, 0.06, 24.26]], "relaxed_positions_A": [[-7.41, 3.12, 6.82], [-5.56, 1.95, 7.53], [-5.56, 4.34, 7.47], [-7.41, 0.68, 8.18], [-5.56, 3.18, 9.56], [-5.56, 0.74, 9.71], [-7.41, 4.12, 10.88], [-7.41, 1.69, 11.02], [-5.56, 4.17, 12.32], [-7.41, 2.94, 13.12], [-7.41, 0.51, 13.12], [-5.56, 1.71, 13.91], [-7.41, 4.17, 15.21], [-7.41, 1.73, 15.35], [-5.56, 0.25, 16.57], [-5.56, 2.67, 16.72], [-7.41, 0.27, 18.02], [-5.56, 3.89, 18.8], [-5.56, 1.47, 18.8], [-7.41, 2.67, 19.59], [-5.57, 0.27, 20.86], [-5.55, 2.68, 21.05], [-7.38, 1.18, 22.09], [-7.36, 3.64, 22.32], [-3.71, 3.12, 6.82], [-1.86, 1.95, 7.53], [-1.86, 4.34, 7.47], [-3.71, 0.68, 8.18], [-1.85, 3.18, 9.56], [-1.85, 0.74, 9.71], [-3.7, 4.12, 10.88], [-3.71, 1.69, 11.02], [-1.85, 4.17, 12.32], [-3.7, 2.94, 13.12], [-3.7, 0.51, 13.12], [-1.85, 1.71, 13.91], [-3.7, 4.17, 15.21], [-3.7, 1.73, 15.35], [-1.85, 0.25, 16.57], [-1.85, 2.67, 16.72], [-3.7, 0.27, 18.02], [-1.85, 3.89, 18.8], [-1.84, 1.47, 18.8], [-3.7, 2.65, 19.57], [-1.84, 0.27, 20.86], [-1.86, 2.68, 21.05], [-3.7, 1.19, 21.98], [-3.7, 3.68, 22.28], [-0.0, 3.12, 6.82], [-9.26, 1.95, 7.53], [-9.26, 4.34, 7.47], [-0.0, 0.68, 8.18], [-9.26, 3.18, 9.56], [-9.26, 0.74, 9.71], [-0.0, 4.12, 10.88], [-0.0, 1.69, 11.02], [-9.26, 4.17, 12.32], [0.0, 2.94, 13.12], [0.0, 0.51, 13.12], [-9.26, 1.71, 13.91], [0.0, 4.17, 15.21], [0.0, 1.73, 15.35], [-9.26, 0.25, 16.57], [-9.26, 2.67, 16.72], [-11.11, 0.27, 18.02], [-9.26, 3.91, 18.83], [-9.26, 1.49, 18.82], [-11.11, 2.67, 19.59], [-9.26, 0.32, 20.91], [-9.26, 2.73, 21.09], [-0.03, 1.18, 22.09], [-0.05, 3.64, 22.32], [-2.32, 0.78, 34.27], [-2.32, 2.39, 32.38], [-2.32, 0.79, 30.33], [-2.33, 2.39, 28.3], [-2.27, 0.83, 26.29], [-2.19, 2.41, 23.83], [-5.1, 0.78, 34.27], [-5.1, 2.39, 32.38], [-5.09, 0.79, 30.33], [-5.08, 2.39, 28.3], [-5.14, 0.83, 26.29], [-5.22, 2.41, 23.83], [-3.71, 3.22, 34.27], [-3.71, 4.82, 32.38], [-3.7, 3.22, 30.33], [-3.7, 4.81, 28.26], [-3.7, 3.15, 26.04], [-3.7, 0.15, 24.35], [-7.87, 0.78, 34.27], [-7.88, 2.39, 32.38], [-7.87, 0.79, 30.33], [-7.87, 2.38, 28.29], [-7.92, 0.72, 26.24], [-7.92, 2.36, 24.35], [-6.49, 3.22, 34.27], [-6.49, 4.82, 32.38], [-6.48, 3.22, 30.33], [-6.48, 4.81, 28.3], [-6.43, 3.18, 26.24], [-6.46, 0.0, 24.31], [-10.65, 0.78, 34.27], [-10.65, 2.39, 32.38], [-10.65, 0.79, 30.33], [-10.65, 2.38, 28.29], [-10.61, 0.72, 26.24], [-10.6, 2.36, 24.35], [-9.26, 3.22, 34.27], [-9.26, 4.82, 32.38], [-9.26, 3.22, 30.33], [-9.26, 4.82, 28.33], [-9.26, 3.27, 26.28], [-9.26, -0.05, 23.8], [-0.93, 3.22, 34.27], [-0.93, 4.82, 32.38], [-0.93, 3.22, 30.33], [-0.93, 4.81, 28.3], [-0.98, 3.18, 26.23], [-0.94, 0.0, 24.31]], "largest_force_eV_per_A": 0.026}, "run_times": ["structure search with the learned potential PET-MAD and D3 (120 atoms): 234 s on 16 vCPUs (AMD EPYC).", "r²SCAN+rVV10 relaxation of a slab in our DFT code, 7 runs (48 to 120 atoms): 47 to 563 s each on 16 vCPUs (AMD EPYC, Intel Xeon).", "r²SCAN+rVV10 single point of a slab in our DFT code, 7 runs (48 to 120 atoms): 105 to 922 s each on 16 vCPUs (Intel Xeon)."]}